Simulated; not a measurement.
{"formula": "Rh3GaB", "space_group": "P6_3/mmc", "property": "relaxed structure and formation energy", "method": {"name": "r²SCAN", "program": "dft", "known_error": "On alloys and other crystals with few anions or none in our tests, it missed measured formation enthalpies by 0.05 eV per atom and volumes by 1.5% on average. Its competing phases and elements may have used any of our builds. Put on one zero, their energies agreed within 0.13 meV per atom in nine of ten, but about one magnetic run in fifty ended in another state."}, "notes": ["A learned potential took the relaxation's first steps, and DFT finished it. No distortion of lower symmetry was looked for, except any that an order of spins or orbitals brings, so the crystal may be unstable against one.", "The hull is built from a list of measured and predicted phases of these elements, in the same method. Most of those were relaxed by a learned potential and then loosely by DFT, which in a few left the potential's cell as it was.", "In our tests the cohesive energies of 22 transition metals missed by 0.4 eV per atom on average, and a compound carries its elements' errors in proportion.", "The states at the Fermi level are averaged over about 0.1 eV.", "Our list of phases has no other structure of this formula, so none was compared."], "structure": {"cell": {"a": 5.633, "c": 4.665}, "sites": [["Rh", "6h", 0.8259, 0.6518, 0.25], ["Ga", "2c", "1/3", "2/3", 0.25], ["B", "2a", 0, 0, 0]], "relaxed_in": "r²SCAN", "before_relaxation": {"source": "a calculated one from the Alexandria database", "space_group": "P6_3/mmc", "cell": {"a": 5.667, "c": 4.755}, "sites": [["Rh", "6h", 0.8265, 0.653, 0.25], ["Ga", "2c", "1/3", "2/3", 0.25], ["B", "2a", 0, 0, 0]]}}, "values": {"formation_energy_eV_per_atom": -0.359, "energy_above_hull_meV_per_atom": 122, "cohesive_energy_eV_per_atom": 5.43, "band_gap_eV": 0.0, "states_at_fermi_level_per_eV_per_atom": 0.74, "unenhanced_sommerfeld_coefficient_mJ_per_K2_per_mol_of_atoms": 1.74, "density_g_per_cm3": 10.08, "volume_Å3_per_atom": 12.82, "magnetic_order": "none", "dimensions_of_bonding": 3, "is_polar": false, "nearest_neighbours_Å": {"Rh–B": 2.06, "Rh–Ga": 2.8}, "neighbours": {"Rh": "2 B at 2.06 Å (69° apart), 8 Rh (2 at 2.69, 4 at 2.89 and 2 at 2.94 Å) and 4 Ga (2 at 2.80 and 2 at 2.82 Å)", "Ga": "12 Rh (6 at 2.80 and 6 at 2.82 Å) [anticuboctahedron]", "B": "6 Rh at 2.06 Å and 2 B at 2.33 Å"}, "lowest_mixture_of_other_formulas": [{"formula": "Rh2B", "space_group": "P2_1/m", "share_of_atoms": 0.6, "formation_energy_eV_per_atom": -0.316, "structure_is_from": "our own calculations"}, {"formula": "RhGa", "space_group": "Pm-3m", "share_of_atoms": 0.4, "formation_energy_eV_per_atom": -0.727, "structure_is_from": "the Materials Project"}], "energy_above_that_mixture_meV_per_atom": 122}, "notes_on_the_results": {"notes": ["The formation energy is relative to fcc Rh, α-Ga and α-rhombohedral B.", "No lower state came from starting with parallel or opposed spins."]}, "run_times": {"relaxation_and_ground_state": ["The learned potential PET-MAD, first guess at the structure, which DFT may not use (10 atoms): 12 s on 4 vCPUs (Intel Xeon).", "r²SCAN single point, 10 runs (10 atoms): from 7 s (80 k-points, spin-polarised) to 29 s (392 k-points, spin-polarised, light settings) on 4 vCPUs (AMD EPYC), summing to 2.3 min.", "r²SCAN single point, 2 runs (20 atoms, 192 k-points, spin-polarised, light settings): 15 s each on 16 vCPUs (AMD EPYC).", "r²SCAN relaxation (10 atoms, 392 k-points, 6 steps): 16 s on 4 vCPUs (AMD EPYC).", "r²SCAN relaxation (10 atoms, 891 k-points, 9 steps): 14 s on 16 vCPUs (AMD EPYC).", "r²SCAN single point with band energies (10 atoms, 441 k-points, bands at 152 k-points): 9 s on 16 vCPUs (AMD EPYC).", "Together these used 25 vCPU-minutes."]}}